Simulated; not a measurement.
{"formula": "La2IBr2", "space_group": "C2/m", "property": "band gap", "method": {"name": "HSE06, without phonons or spin–orbit coupling", "program": "dft", "known_error": "In our tests HSE06 left no gap in two magnets that are measured to have one of about 1 eV or more."}, "notes": ["The calculation keeps the crystal's symmetry, so it could miss a gap that needs orbitals or charges to order, or atoms to pair.", "The remaining notes are on the crystal's structure and ground state.", "Without a U, r²SCAN+rVV10 can turn an insulating oxide or halide with moments into a metal.", "r²SCAN+rVV10 can give a metal moments that are too large, or that the real one lacks, and can choose the wrong order."], "caution": "The crystal's structure or ground state is in some doubt; see the notes after the results.", "values": {"band_gap_eV": 0.0, "sizes_of_the_largest_moments_within_atomic_spheres_μB": {"La": 0.11}}, "structure": {"cell": {"a": 13.483, "b": 5.982, "c": 8.666, "beta": 108.41}, "sites": [["La", "4i", 0.0059, 0, 0.286], ["La", "4i", 0.3531, 0, 0.4298], ["I", "4i", 0.1702, 0, 0.0785], ["Br", "4i", 0.1895, 0, 0.6118], ["Br", "4i", 0.4996, 0, 0.2185]], "relaxed_in": "r²SCAN+rVV10", "starting_structure": "a calculated one from the Alexandria database"}, "ground_state": {"method": "r²SCAN+rVV10", "program": "dft", "energy_above_hull_meV_per_atom": 43, "band_gap_eV": 0.0, "band_gap_with_spin_orbit_eV": 0.0, "magnetic_order": "ferromagnetic", "kind_of_order_is_decided_in_this_method": false}, "notes_on_the_results": {"notes": ["Neither spin has a gap at the Fermi level in HSE06.", "The remaining notes are on the crystal's structure and ground state.", "The magnetic order is undecided, since the lowest states are too close to rank with confidence."]}, "run_times": {"this_property": ["HSE06 single point with band energies (10 atoms, 50 k-points, bands at 11 k-points, spin-polarised): 95 s on 16 vCPUs (Intel Xeon)."]}}